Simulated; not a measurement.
{"formula": "Bi2TeS2", "space_group": "R-3m", "property": "spin–orbit splittings at the band edges", "method": {"name": "r²SCAN with spin–orbit coupling", "program": "dft", "known_error": "In our tests on 11 semiconductors with no atom heavier than tellurium, r²SCAN's split-off energies were typically 5% under the measured ones (in Carrier and Wei, arXiv:cond-mat/0403409), while its gaps are usually too narrow, and its spin splittings have had only one test against measurement (Sakano et al., arXiv:1205.3005)."}, "notes": ["The bands, and so the gap, were made self-consistent with spin–orbit coupling, with no atom moved.", "The crystal has an inversion, which with time reversal keeps every level twofold, so no band's spins are split.", "The remaining notes are on the crystal's structure and ground state.", "The ground state's two gaps alone don't show whether spin–orbit coupling has inverted the bands.", "Without spin–orbit coupling, the gap in r²SCAN+rVV10 of a compound of Pb, Bi or Po can be far wider than the real one, as it is in PbTe and Bi₂Te₃.", "With spin–orbit coupling a gap in r²SCAN+rVV10 is usually too narrow, unless the bands are inverted, so it needn't be nearer the real one than the gap without."], "caution": "Some of these results are doubtful; see the notes after them.", "values": {"r²SCAN_gap_without_the_coupling_eV": 1.42, "r²SCAN_gap_with_the_coupling_eV": 0.39, "valence_top_at": "Γ", "conduction_bottom_at": "Γ", "valence_spin_splitting_meV": 0, "valence_spin_splitting_coefficient_α_eV_Å": 0, "conduction_spin_splitting_meV": 0, "conduction_spin_splitting_coefficient_α_eV_Å": 0}, "structure": {"cell": {"a": 4.156, "c": 29.013}, "sites": [["Bi", "6c", 0, 0, 0.4077], ["Te", "3a", 0, 0, 0], ["S", "6c", 0, 0, 0.2127]], "relaxed_in": "r²SCAN+rVV10", "starting_structure": "a calculated one from the Open Quantum Materials Database"}, "ground_state": {"method": "r²SCAN+rVV10", "program": "dft", "energy_above_hull_meV_per_atom": 87, "magnetic_order": "none"}, "notes_on_the_results": {"notes": ["In so narrow a gap the coupling may have inverted the bands, which this calculation doesn't check.", "Without the coupling, neither edge is a threefold level that lies clear of the other bands, so no split-off energy is given."]}, "run_times": {"this_property": ["r²SCAN single point, 2 runs (5 atoms): 7 s (100 k-points) and 8 s (338 k-points) on 4 vCPUs (AMD EPYC).", "r²SCAN single point with band energies, 4 runs (5 atoms, 100 k-points): from 7 s (bands at 26 k-points) to 10 s (bands at 76 k-points) on 4 vCPUs (AMD EPYC), summing to 33 s.", "r²SCAN+SOC single point with band energies (5 atoms, 100 k-points, with a search for the band edges over many further k-points): 10 s on 16 vCPUs (AMD EPYC).", "Together these used 5.9 vCPU-minutes."]}}